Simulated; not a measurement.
{"film": "amorphous In–Ga–Zn oxide (In:Ga:Zn = 2:1:1)", "defect": "one H in an oxygen vacancy", "method": "Plane-wave PAW DFT in VASP 6.6.1, with the potentials In_d, Ga_d_GW, Zn, O and H, at 450 eV, in a periodic amorphous cell of about 72 metal atoms, made self-consistent at the one k-point (¼, ¼, ¼). Each run begins with a rough one in PBEsol, which in a charged cell gives a BRMIX warning, as it starts from neutral atoms. Every run is a single point at a structure that r²SCAN relaxed in our DFT code, in a cell that a learned potential had quenched. A defect's structure is a minimum from a search about one site. It needn't be the lowest there, nor its charge the stable one. The cell has one defect for about 100 O, and a uniform background cancels any charge. Its O are matched to the perfect film's by the least movement, which also names any vacant site, and a distance from the defect is from the nearest of that site and its H. r²SCAN and LAK are meta-GGAs, and HSE06 is a screened hybrid. A shift is a core electron's binding energy, as XPS sees it, less its element's mean in the perfect cell. An initial-state shift has no hole, and is that of the depth of r²SCAN's 1s level, for the metals too. A shift with the hole comes from the cost in total energy of taking an electron from one atom's O 1s, In 3d, Ga 2p or Zn 2p shell and out of the cell, while the valence electrons relax, without spin, and the atoms and the other core electrons are held. That cost less the 1s level's depth is set against its mean over eight O, or two atoms of that metal, drawn at random from the perfect cell, and the difference is added to the initial-state shift. A defect's cell is aligned with the perfect one on the levels of the half of the atoms that lie furthest from the defect. The atoms described are any hydroxyl's O, the nearest metal to any H on metal and, where electrons are trapped, the nearby metal or pair of metals whose spheres gain most s electrons in r²SCAN. Beside an H, those must also match the metals that hold the electrons in our DFT code. If that leaves no O or no metal, the most changed one is added, which is that within 4 Å whose 1s level the defect moves most, up or down. In, Ga and Zn count as bonded to O within 2.65, 2.35 and 2.5 Å, and to H within 2.45, 2.2 and 2.25, and H to O within 1.3.", "film's_making": "The film is modelled by 8 cubic, periodic and stoichiometric cells of 171 atoms, with no surface and no hydrogen of their own. A learned potential cooled each from a melt, at 10 K/ps from 1,900 to 700 K, at no pressure. r²SCAN relaxed the cells to zero pressure, though a cube keeps a shear stress of about 1 GPa, and aged them: it put a vacancy (neutral, and +2) or a proton at each O, or a hydride beside each metal atom, relaxed, undid that and relaxed again, and kept any form that was over 0.04 eV lower with no O–O or metal–metal bond. A wider search can still find lower ones. A sputtered or ALD film isn't made so, and its structure may differ.", "known_errors": "An initial-state shift can have the wrong sign beside a defect: in our first 450 or so defects, r²SCAN's hole added 0.4 to 1.0 eV at a hydroxyl, and took 0.3 to 1.0 eV from a metal with trapped electrons, 0.2 ± 0.1 from a hydride's metal and 0.1 ± 0.2 from an O beside a vacancy. Beside a charged defect that was alone, with no free carriers, the shifts would be roughly 0.2 eV higher for each positive charge and lower for each negative one, which can be 100% of them, and that isn't added. The few drawn atoms leave the zero of the shifts with a hole unsure by about 0.04 eV, or 8% of a shift of 0.5 eV. In five defects' cells, a cutoff of 600 eV or four k-points moved r²SCAN's shifts by at most 0.01 eV, or 2% of their mean size. Between gases, such shifts were within about 5% of those of PySCF with all electrons, though each metal had only two or three gases. No larger cell was tried, and no second code has repeated a film.", "lab_check": "Against hydroxyls' measured O 1s shifts in eight crystalline hydroxides and oxyhydroxides, r²SCAN's were 14% (0.16 eV) off on average, mostly too small, which passes our bar of 25%. LAK's and HSE06's were 12% off. In amorphous InGaZnO₄, ZnGa₂O₄ and ZnAl₂O₄, seven separations of O 1s from a metal's line, less the same in that metal's own oxide, were 92% (0.23 eV) off in r²SCAN, which misses that bar, though the sources themselves scatter by 0.1 to 0.3 eV. The shifts of metal–metal bonds in GaSe and InSe had the right sign and were 33% too small, but are too few for a test. No shift at a vacancy or a hydride was checked.", "series": "XPS shifts: single H atoms in oxygen vacancies in amorphous In–Ga–Zn oxide (In:Ga:Zn = 2:1:1)", "cell": {"name": "cell 6, site 131", "atoms_with_no_defect": "In36 Ga18 Zn18 O99", "side_Å": 13.0, "film's_density_g/cm³": 6.1}, "charge": "+1", "hydrogen_is": "H on metal", "metals_about_the_vacant_site_in_the_perfect_film": "In3", "atoms_within_4_Å_of_the_defect_or_described_below,_by_their_numbers_in_this_cell,_xyz_in_Å": "the vacant site: 0.08 -0.16 0.55; H 170: 0.00 0.00 0.00; In 25: -1.53 -0.97 -0.02; In 18: 0.20 1.93 0.15; In 31: 0.34 -0.52 2.81; O 150: -1.54 -0.93 2.09; O 142: 1.21 1.36 1.98; O 117: 0.00 -2.61 0.08; O 158: -1.69 1.91 -0.91; O 141: 1.61 1.59 -1.51; O 145: 2.25 -1.22 2.32; O 157: -1.50 -1.80 -1.99; Ga 53: 0.39 -2.40 -1.90; In 16: 2.01 -2.58 0.80; O 121: 2.15 -1.89 -1.27; O 124: -1.08 2.76 1.74; In 11: 3.14 0.08 -1.55; O 128: -0.64 0.77 -3.47; O 119: -3.60 -1.01 -0.02; Ga 42: -1.77 1.99 -2.77; In 0: 3.28 1.20 2.22", "atoms": [{"line": "O 1s of atom 117", "is": "the most changed O within 4 Å", "neighbours_(and_how_many_O_each_metal_has)": "Ga at 2.03 Å (5 O), In at 2.11 Å (5 O), In at 2.14 Å (5 O), In at 2.24 Å (4 O)", "from_the_defect_Å": 2.49, "in_the_perfect_film": "Ga at 1.97 Å (5 O), In at 2.10 Å (5 O), In at 2.21 Å (6 O), In at 2.22 Å (5 O)", "moved_from_there_Å": 0.27, "initial-state_shift_in_r²SCAN_eV": 0.42, "of_which_the_change_from_the_perfect_film_eV": 0.73, "shift_with_the_hole_eV": {"r²SCAN": 0.31, "LAK": 0.32, "HSE06": 0.35}}, {"line": "In 3d of atom 25", "is": "the nearest metal to an H on metal", "neighbours": "O at 2.06, 2.11, 2.14 and 2.24 Å; H at 1.81 Å; nearest metal Ga at 3.05 Å", "from_the_defect_Å": 1.81, "in_the_perfect_film": "O at 2.02, 2.06, 2.12, 2.17 and 2.22 Å; nearest metal Ga at 3.00 Å", "moved_from_there_Å": 0.23, "initial-state_shift_in_r²SCAN_eV": 0.52, "of_which_the_change_from_the_perfect_film_eV": 0.48, "shift_with_the_hole_eV": {"r²SCAN": 0.35, "LAK": 0.36, "HSE06": 0.37}}], "other_atoms_within_4_Å": {"columns": "the atom (and its neighbours), its distance from the defect in Å, its initial-state shift in r²SCAN, and the change in that from the perfect film, in eV", "rows": ["In 18 (5 O and 1 H, was 6 O) 1.94 -0.02 0.71", "In 31 (5 O, was 6 O) 2.31 0.31 -0.03", "O 150 (In3, was In4) 2.36 0.26 -0.04", "O 142 (In4) 2.38 0.38 0.69", "O 158 (InGa2) 2.70 0.20 0.21", "O 141 (In4) 2.72 -0.07 0.17", "O 145 (In4, was In3) 3.00 0.45 0.37", "O 157 (In3Ga) 3.07 0.23 0.03", "Ga 53 (5 O) 3.08 0.39 0.20", "In 16 (5 O) 3.11 0.37 0.34", "O 121 (In3Ga) 3.13 0.76 0.16", "O 124 (In3) 3.36 -0.71 0.19", "In 11 (5 O, was 6 O) 3.51 0.42 0.04", "O 128 (In2Ga) 3.61 -0.01 0.09", "O 119 (In2Zn2) 3.74 0.53 -0.02", "Ga 42 (4 O) 3.85 -0.04 0.07", "In 0 (5 O, was 4 O) 3.86 0.37 0.19"]}, "initial-state_shifts_in_r²SCAN_of_the_cell's_98_O": {"mean_change_from_the_perfect_film_of_the_11_within_4_Å_eV": 0.23, "greatest_eV": {"here": 0.88, "at_the_same_sites_in_the_perfect_film": 0.85}, "number_over_+0.8_eV": {"here": 1, "at_the_same_sites_in_the_perfect_film": 1}}, "rough_addition_to_the_shifts_beside_the_defect_if_it_were_alone,_with_no_background_or_free_carriers,_as_a_point_charge_in_the_film's_calculated_static_permittivity_eV": 0.19, "mean_seconds_for_one_hole_on_16_vCPUs,_with_the_last_two_starting_from_r²SCAN's_orbitals": {"the start in PBEsol": 380, "r²SCAN": 665, "LAK": 1002, "HSE06": 3561}, "run_times": ["r²SCAN ground state, with core levels and field gradients, in VASP, 2 runs (171 atoms): 719 to 894 s each on 16 vCPUs (AMD EPYC).", "single points with a core hole in r²SCAN, then LAK, then HSE06, in VASP, 2 runs (171 atoms): 4,126 to 7,095 s each on 16 vCPUs (AMD EPYC).", "LAK ground state, with core levels and field gradients, in VASP (171 atoms): 1,017 s on 16 vCPUs (AMD EPYC).", "HSE06 ground state, with core levels and field gradients, in VASP (171 atoms): 3,425 s on 16 vCPUs (AMD EPYC)."]}